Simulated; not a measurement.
{"what": "The passage of one Co atom through monolayer 1H-MoTe₂ with one Te vacancy in the upper face.", "series": ["Metals through monolayer 1H-MoTe₂ with one Te vacancy in the upper face (the metal changes)", "Co through openings in monolayer 1H-MoTe₂ (the opening changes)", "Co through sheets with one chalcogen vacancy in the upper face (the sheet changes)"], "method": "Plane-wave PAW DFT in our DFT code, with a smooth cutoff about 510 eV, Gaussian smearing of 0.01 eV, a dipole correction and a search for lower electronic states at each minimum and top. Structures, and every value that names no other method, are from r²SCAN+rVV10 on Γ alone, at its own lattice constant. The values of HSE06+rVV10, rev-vdW-DF2, RPBE are single points at those structures, and not their own minima or saddles. HSE06's rVV10 has our DFT code's own fitted damping. RPBE has no dispersion. Each value under energies includes the change that r²SCAN+rVV10 gave on a Γ-centred 3×3 k-mesh. The periodic cell is neutral, with one guest, and the sheet free-standing, with no substrate, metal film or field. Energies are static, with no zero-point or thermal terms, and with collinear spin and no spin–orbit coupling.", "search": "The learned potential PET-MAD-S 1.6 proposed the structures: it dropped the atom on up to ten spots of each face (or of one, where they're alike) and put it at 16 random places in the sheet, all within 2.6 Å of the defect's middle, and relaxed 12 ways through, of which 1 had its minima relaxed in DFT. The minima and tops given here were then relaxed in r²SCAN+rVV10, with every atom free and the cell fixed, the tops by a climbing elastic band. The atom was also dropped into the widest channel, and straight over the potential's best landing, in r²SCAN+rVV10 itself. The path is the lowest over all those hops, which may be joined through copies by symmetry. Hops that looked far lower than the highest weren't climbed. No path was tried on which the atom stays behind in place of one of the sheet's, so a lower route may exist.", "lab_check": "The barriers are unchecked, as we found no measured one for a metal's passage through a known opening. Against related measurements, mostly on supported sheets or bulk crystals, r²SCAN+rVV10 missed two of our marks. Taking a top under the free atom's energy plus 0.3 eV as passable, it gave 4 of 5 reported outcomes (3 of them inferred with DFT's help), but not the only one that was blocked, Au at bilayer silica. For K on graphene it gave a binding 46% (0.46 eV) stronger, and a height just over 7% lower, than those on graphite, against marks of 25% and 7%. It met our marks on 6 bond lengths in graphene's holes (1.2% off on average; 4 are EXAFS fits of N-doped carbon powders) and on adatoms' sites and magnetism (5 of 6 right, but not Co's site).", "known_errors": "The search can miss a lower path or minimum. A second one, with other random starts and twice the effort, moved 5 of 58 random cases' barriers by over 0.1 eV: one down by 0.4 eV (53%), and four up by 8 to 14%. Another learned potential led DFT to a barrier over 0.1 eV lower in 2 of 27 (by 4 to 5%), and to such a deeper minimum in 1 of 28 (by 7% of its binding). Cells about twice as large moved 10 barriers by 0.05 eV on average (1.5% of their mean, but 45% of the smallest), and their binding energies by up to 7%, though the cases that depend most on the k-mesh weren't among them. In 4 cases VASP, on the same structures, differed by up to 0.02 eV in the barrier (at most 8%) and up to 0.13 eV in the binding energy (29% of that one).", "definitions": "A minimum counts if the guest has pulled none of the sheet's atoms from its place and lies within 3.4 Å of the defect's axis, or else only where no other was found. A landing is the lowest such one that an atom dropped from that side relaxed into, which can lie within the sheet, or at which the proposed paths stopped at over 2.3 Å from the middle on that side, if the way from there has the same top. A barrier is the path's top over that landing, so it leaves out the energy to get away again afterwards. The binding energy is the free atom's and the empty sheet's, less that of the deepest minimum that counts, which needn't lie on the path. A height is over the sheet's middle plane, as that lies about the atom. The solid metal is hcp Co.", "empty_sheet": {"cell": "Mo21Te41", "unstrained_lattice_constant_A": 3.54, "faces_are_alike": false, "widest_straight_channel_radius_to_the_nuclei_A": 1.93, "cell_moment_muB": {"r²SCAN+rVV10": 0.0, "HSE06+rVV10": 0.0, "rev-vdW-DF2": 0.0, "RPBE": 0.0}, "highest_filled_and_lowest_empty_level_from_the_upper_vacuum_eV": {"r²SCAN+rVV10": [-5.1, -4.12], "HSE06+rVV10": [-5.35, -3.97]}, "about": "This is the lowest form that was found from starts near the plain cut. One whose atoms have hopped to other sites could be lower.", "largest_move_as_the_opening_relaxed_A": 0.22}, "free_atom_moment_muB": {"r²SCAN+rVV10": 3.0, "HSE06+rVV10": 3.0, "rev-vdW-DF2": 3.0, "RPBE": 3.0}, "outcome": "A negative barrier means that those single points put the top's structure under the landing's, so that they show no barrier at that structure. In r²SCAN+rVV10 the cell's moment is 1 μB at the upper landing and 3 at the top, so the barrier assumes that the spin changes freely on the way.", "energies": {"barrier_from_above_eV": {"r²SCAN+rVV10": 2.49, "HSE06+rVV10": 2.08, "rev-vdW-DF2": 2.88, "RPBE": 2.69}, "barrier_from_below_eV": {"r²SCAN+rVV10": 0.07, "HSE06+rVV10": 0.22, "rev-vdW-DF2": -0.04, "RPBE": 0.12}, "binding_energy_eV": {"r²SCAN+rVV10": 4.24, "HSE06+rVV10": 3.55, "rev-vdW-DF2": 4.49, "RPBE": 3.64}, "top_over_the_free_atom_eV": {"r²SCAN+rVV10": -1.75, "HSE06+rVV10": -1.47, "rev-vdW-DF2": -1.61, "RPBE": -0.95}, "deepest_minimum_over_the_solid_metal_eV": {"r²SCAN+rVV10": 0.66}, "top_over_the_solid_metal_eV": {"r²SCAN+rVV10": 3.15}, "deepest_minimum_over_an_adatom_on_the_perfect_sheet_eV": {"r²SCAN+rVV10": -2.22, "HSE06+rVV10": -2.32, "rev-vdW-DF2": -2.13, "RPBE": -2.01}, "top_over_an_adatom_on_the_perfect_sheet_eV": {"r²SCAN+rVV10": 0.27, "HSE06+rVV10": -0.24, "rev-vdW-DF2": 0.75, "RPBE": 0.68}}, "agreement": {"barrier_from_above": "The 4 functionals span 0.80 eV (32% of r²SCAN+rVV10's value), and agree on the sign.", "binding_energy": "The 4 functionals span 0.94 eV (22% of r²SCAN+rVV10's value), and agree on the sign.", "top_over_the_free_atom": "The 4 functionals span 0.80 eV (46% of r²SCAN+rVV10's value), and agree on the sign."}, "rates": {"about": "log₁₀ of the passages a second of an atom at the upper landing, by Arrhenius's law with an assumed, and not calculated, attempt frequency of 10¹³ per second. It leaves out getting away on the far side, and the atom's leaving by easier ways.", "at_100_C": {"r²SCAN+rVV10": -20.6, "HSE06+rVV10": -15.1, "rev-vdW-DF2": -25.9, "RPBE": -23.3, "spread_in_decades": 10.8}, "at_400_C": {"r²SCAN+rVV10": -5.6, "HSE06+rVV10": -2.6, "rev-vdW-DF2": -8.6, "RPBE": -7.1, "spread_in_decades": 6.0}}, "landing_from_above": {"height_A": 1.23, "nearest_neighbours_A": {"Mo": [2.33, 2.33, 2.95], "Te": [2.78, 2.79]}, "guest_hirshfeld_moment_muB": 1.61, "guest_bader_charge_e": -0.05, "largest_move_of_a_sheet_atom_A": 0.32, "cell_moment_muB": {"r²SCAN+rVV10": 1.0, "HSE06+rVV10": 1.0, "rev-vdW-DF2": 1.0, "RPBE": 1.0}, "highest_filled_and_lowest_empty_level_from_the_upper_vacuum_eV": {"r²SCAN+rVV10": [-5.02, -4.22], "HSE06+rVV10": [-5.25, -4.01]}}, "landing_from_below": {"height_A": -3.4, "nearest_neighbours_A": {"Te": [2.56, 2.6, 2.6]}, "guest_hirshfeld_moment_muB": 1.89, "guest_bader_charge_e": 0.39, "largest_move_of_a_sheet_atom_A": 0.14, "cell_moment_muB": {"r²SCAN+rVV10": 3.0, "HSE06+rVV10": 3.0, "rev-vdW-DF2": 3.0, "RPBE": 3.0}, "highest_filled_and_lowest_empty_level_from_the_upper_vacuum_eV": {"r²SCAN+rVV10": [-4.71, -4.09], "HSE06+rVV10": [-5.17, -3.96]}}, "top_of_the_path": {"height_A": -2.89, "nearest_neighbours_A": {"Te": [2.43, 2.46, 2.46]}, "guest_hirshfeld_moment_muB": 1.86, "guest_bader_charge_e": 0.4, "largest_move_of_a_sheet_atom_A": 0.22, "cell_moment_muB": {"r²SCAN+rVV10": 3.0, "HSE06+rVV10": 3.0, "rev-vdW-DF2": 1.0, "RPBE": 1.0}, "highest_filled_and_lowest_empty_level_from_the_upper_vacuum_eV": {"r²SCAN+rVV10": [-4.74, -4.05], "HSE06+rVV10": [-5.21, -3.98]}, "energy_of_bending_the_sheet_alone_eV": 0.36}, "path": {"about": "From above to below, in r²SCAN+rVV10, without the finer mesh. Energies count from the landing from above, and the images' include the smearing's entropy.", "steps": [{"minimum_eV": 0.0, "height_A": 1.23, "nearest_neighbours_A": {"Mo": [2.33, 2.33, 2.95], "Te": [2.78, 2.79]}}, {"hop": "climbed", "top_eV": 0.35, "images_height_A": [1.23, 1.19, 1.13, 1.02, 0.92, 0.82, 0.7, 0.57], "images_eV": [0.0, 0.01, 0.04, 0.11, 0.2, 0.29, 0.35, 0.34], "images_cell_moment_muB": [1.0, 1.0, 1.0, 1.0, 1.0, 1.0, 1.0, 1.0]}, {"minimum_eV": 0.34, "height_A": 0.57, "nearest_neighbours_A": {"Mo": [2.29, 2.29, 2.55], "Te": [2.58, 2.58, 2.77]}}, {"hop": "climbed", "top_eV": 2.49, "images_height_A": [0.57, 0.22, -0.3, -0.62, -1.09, -1.75, -2.36, -2.89, -3.4], "images_eV": [0.34, 0.49, 0.74, 0.9, 1.41, 2.1, 2.39, 2.49, 2.42], "images_cell_moment_muB": [1.0, 1.0, 1.0, 1.0, 1.0, 3.0, 3.0, 3.0, 3.0]}, {"minimum_eV": 2.42, "height_A": -3.4, "nearest_neighbours_A": {"Te": [2.56, 2.6, 2.6]}}], "crosses_this_far_from_the_axis_A": 1.8}, "structures": {"about": "Cartesian positions in Å, from r²SCAN+rVV10, of the guest and of 24 of the sheet's atoms about its way.", "cell": [[15.928, 3.065, 0.0], [-10.619, 12.261, 0.0], [0.0, 0.0, 18.0]], "empty": ["Mo -1.62 0.94 -0.09", "Te 0.00 0.00 -2.02", "Mo -3.53 4.06 0.01", "Te -1.71 2.95 1.76", "Te -1.78 3.03 -1.82", "Mo 3.49 -2.02 -0.03", "Mo 1.62 0.93 -0.09", "Te 3.41 0.00 1.76", "Te 3.51 0.03 -1.82", "Mo 0.00 4.03 -0.03", "Te 1.71 2.94 1.76", "Te 1.78 3.02 -1.81", "Te 0.00 6.08 1.79", "Te 0.00 6.12 -1.78", "Mo 3.53 4.06 0.02", "Mo -3.49 -2.02 -0.03", "Te -1.70 -2.95 1.76", "Te -1.73 -3.06 -1.82", "Mo -5.28 1.03 0.02", "Te -3.40 0.01 1.76", "Te -3.51 0.03 -1.81", "Mo -0.01 -1.87 -0.09", "Te 1.69 -2.94 1.76", "Te 1.72 -3.06 -1.81"], "landing_from_above": ["Co 0.00 0.88 1.15", "Mo -1.93 0.97 -0.15", "Te 0.00 0.08 -1.89", "Mo -3.52 4.06 0.01", "Te -1.76 2.94 1.82", "Te -1.79 3.08 -1.84", "Mo 3.53 -2.00 -0.03", "Mo 1.93 0.97 -0.15", "Te 3.55 -0.01 1.77", "Te 3.65 -0.05 -1.95", "Mo 0.00 4.00 0.03", "Te 1.76 2.93 1.82", "Te 1.79 3.08 -1.84", "Te 0.01 6.08 1.81", "Te 0.01 6.10 -1.73", "Mo 3.52 4.05 0.02", "Mo -3.53 -2.00 -0.03", "Te -1.73 -2.91 1.80", "Te -1.71 -3.01 -1.77", "Mo -5.33 0.99 -0.04", "Te -3.55 -0.01 1.77", "Te -3.65 -0.04 -1.95", "Mo 0.00 -1.83 0.00", "Te 1.73 -2.91 1.80", "Te 1.71 -3.00 -1.77"], "landing_from_below": ["Co -0.04 2.16 -3.44", "Mo -1.62 0.87 -0.05", "Te 0.04 0.00 -1.99", "Mo -3.55 4.08 0.01", "Te -1.72 2.94 1.76", "Te -1.76 3.00 -1.74", "Mo 3.53 -2.02 -0.02", "Mo 1.70 1.00 -0.11", "Te 3.43 0.02 1.75", "Te 3.55 0.01 -1.83", "Mo 0.01 4.08 0.01", "Te 1.74 2.97 1.77", "Te 1.77 3.07 -1.82", "Te 0.00 6.11 1.82", "Te -0.01 6.13 -1.78", "Mo 3.55 4.08 0.00", "Mo -3.52 -2.04 -0.03", "Te -1.73 -2.98 1.77", "Te -1.79 -3.10 -1.86", "Mo -5.26 1.03 0.02", "Te -3.41 -0.02 1.79", "Te -3.50 0.02 -1.80", "Mo -0.11 -1.95 -0.14", "Te 1.66 -2.94 1.71", "Te 1.75 -3.07 -1.80"], "top_of_the_path": ["Co -0.01 2.12 -3.00", "Mo -1.62 0.92 -0.15", "Te 0.03 -0.14 -2.04", "Mo -3.58 4.10 0.02", "Te -1.69 2.95 1.68", "Te -1.91 3.07 -1.82", "Mo 3.52 -2.03 -0.02", "Mo 1.68 1.05 -0.21", "Te 3.36 0.05 1.70", "Te 3.57 0.00 -1.85", "Mo 0.01 4.07 -0.11", "Te 1.71 2.98 1.70", "Te 1.93 3.16 -1.91", "Te -0.01 6.06 1.76", "Te -0.01 6.17 -1.82", "Mo 3.58 4.10 0.01", "Mo -3.51 -2.04 -0.03", "Te -1.74 -2.99 1.78", "Te -1.80 -3.13 -1.85", "Mo -5.25 1.03 0.04", "Te -3.35 0.00 1.75", "Te -3.53 0.00 -1.82", "Mo -0.09 -2.00 -0.13", "Te 1.67 -2.95 1.74", "Te 1.76 -3.11 -1.80"]}, "run_times": ["relaxation with r²SCAN+rVV10 in our DFT code (3 atoms): 9 s on 8 vCPUs (AMD EPYC).", "starting structures, relaxed by the learned potential PET-MAD-S 1.6 (62 atoms): 33 s on 4 vCPUs (AMD EPYC).", "r²SCAN+rVV10 relaxations in our DFT code, with searches for lower electronic states, 23 runs (62 to 63 atoms): 121 to 2,047 s each on 16 vCPUs (AMD EPYC, Intel Xeon).", "a search for resting places and paths, by the learned potential PET-MAD-S 1.6 (63 atoms): 631 s on 8 vCPUs (AMD EPYC).", "r²SCAN+rVV10 climbing elastic band in our DFT code, with a search for lower electronic states at its top, 2 runs (63 atoms): 1,974 to 6,020 s each on 16 vCPUs (AMD EPYC).", "single points in our DFT code, with searches for lower electronic states, by r²SCAN+rVV10, rev-vdW-DF2, RPBE, 5 runs (1 to 63 atoms): 174 to 3,048 s each on 16 vCPUs (AMD EPYC).", "HSE06+rVV10 single point in our DFT code, started from r²SCAN+rVV10's, with searches for lower electronic states, 4 runs (1 to 63 atoms): 36 to 235 s each on one H200.", "single points in our DFT code, with searches for lower electronic states, by r²SCAN+rVV10 (62 atoms): 355 s on 16 vCPUs (AMD EPYC).", "HSE06+rVV10 single point in our DFT code, started from r²SCAN+rVV10's, with searches for lower electronic states (62 atoms): 2,037 s on 16 vCPUs (AMD EPYC).", "r²SCAN+rVV10 relaxation of the solid metal in our DFT code (2 atoms): 12 s on 8 vCPUs (AMD EPYC)."]}